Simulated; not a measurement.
{"formula": "CsNiF3", "space_group": "R-3m", "property": "phonon spectrum", "method": {"name": "harmonic phonons by finite displacements in r²SCAN+U", "program": "The DFT code for the forces and phonopy 4.13 for the interpolation, with our own scripts for the force constants and sums", "known_error": "In our tests of r²SCAN on magnetic insulators, mostly with a U, the highest optical frequency at Γ, without any longitudinal shift, was typically 1% from the measured one and at worst 35% (17 crystals), and the entropy, which lacks the spins' part, up to 22% too low (4)."}, "notes": ["The force constants are from frozen waves at 4 distinct wavevectors, on a superlattice that is at least 12 Å across.", "The LO–TO splitting is from Born charges and ε∞ found by perturbation theory with PBEsol+U, on the crystal as relaxed in PBEsol+U, with a U of 6.2 eV on Ni, so the longitudinal modes and the highest frequency are less sure than the rest.", "The optical frequencies at Γ are without the shift of the longitudinal modes.", "The sums over the modes are given whether or not the crystal survives to each temperature, and leave out anharmonicity, thermal expansion and the spins' part.", "An instability between the calculated wavevectors could be missed, as could a weak one to a uniform strain.", "The Debye temperature is that of a Debye spectrum with the same mean frequency, and can lie far from the usual one, which rests on the sound waves.", "The dispersion's lines are in the reciprocal axes of the conventional cell, and run from Γ up to the wave that doubles the primitive cell. A point with * is interpolated, which is least sure for the lowest branches, and can make a real mode imaginary. At ζ = 0 the longitudinal modes have their shift for that direction.", "Wavevectors q are in the reciprocal axes of the conventional cell.", "The remaining notes are on the crystal's structure and ground state.", "In our tests on five chlorides and bromides, the gap in r²SCAN with a U was up to 1.5 eV too narrow. We have tested no fluoride, whose gap may be several eV too narrow.", "r²SCAN+U can choose the wrong magnetic order, or give one to a crystal that really has none."], "values": {"has_imaginary_modes": false, "highest_frequency_cm-1": 463, "optical_frequencies_at_gamma_cm-1": [67, 70, 71, 71, 76, 76, 82, 107, 107, 115, 115, 144, 150, 164, 164, 184, 184, 200, 212, 221, 221, 223, 256, 256, 262, 262, 266, 266, 266, 276, 276, 328, 345, 345, 349, 349, 387, 387, 397, 439, 439, 459], "highest_longitudinal_frequency_at_gamma_cm-1": 460, "frequencies_at_zone_boundary_cm-1": {"q = (0, 0, 3/2)": [42, 42, 49, 49, 63, 68, 70, 80, 80, 105, 105, 117, 117, 127, 129, 149, 159, 159, 174, 192, 200, 200, 214, 214, 237, 246, 246, 256, 256, 266, 266, 284, 294, 294, 331, 331, 356, 356, 389, 389, 402, 418, 428, 453, 463], "q = (1/2, 0, 1/2)": [54, 55, 55, 63, 65, 73, 74, 82, 85, 94, 106, 116, 120, 137, 141, 155, 158, 164, 169, 187, 202, 207, 212, 213, 244, 259, 259, 262, 266, 267, 277, 278, 280, 305, 330, 344, 349, 349, 360, 387, 406, 419, 435, 442, 450], "q = (0, 1/2, 1)": [54, 60, 62, 62, 63, 72, 76, 84, 87, 97, 104, 118, 119, 130, 143, 156, 158, 160, 164, 185, 196, 206, 215, 225, 230, 246, 254, 264, 267, 272, 273, 286, 294, 302, 331, 335, 356, 363, 368, 388, 401, 422, 429, 436, 450]}, "dispersion_cm-1": {"(ζ, 0, 0)": {"ζ = 0": [0, 0, 0, 67, 70, 71, 72, 76, 76, 82, 107, 115, 115, 124, 144, 150, 164, 164, 184, 185, 200, 212, 221, 223, 225, 256, 256, 262, 266, 266, 266, 274, 276, 284, 328, 345, 345, 349, 356, 387, 397, 439, 439, 444, 459], "ζ = 3/4*": [44, 47, 60, 61, 63, 72, 77, 78, 79, 100, 106, 113, 117, 121, 134, 157, 160, 172, 178, 186, 187, 204, 214, 225, 230, 252, 253, 258, 265, 267, 271, 280, 286, 300, 337, 337, 352, 354, 370, 388, 407, 421, 431, 443, 456], "ζ = 3/2": [54, 60, 62, 62, 63, 72, 76, 84, 87, 97, 104, 118, 119, 130, 143, 156, 158, 160, 164, 185, 196, 206, 215, 225, 230, 246, 254, 264, 267, 272, 273, 286, 294, 302, 331, 335, 356, 363, 368, 388, 401, 422, 429, 436, 450]}, "(ζ, ζ, 0)": {"ζ = 0": [0, 0, 0, 67, 70, 71, 72, 76, 76, 82, 107, 115, 115, 124, 144, 150, 164, 164, 184, 185, 200, 212, 221, 223, 225, 256, 256, 262, 266, 266, 266, 274, 276, 284, 328, 345, 345, 349, 356, 387, 397, 439, 439, 444, 459], "ζ = 1/3*": [56, 61, 61, 65, 67, 72, 75, 80, 90, 90, 111, 111, 125, 137, 138, 153, 158, 165, 172, 178, 196, 214, 214, 216, 237, 249, 257, 262, 270, 274, 275, 277, 296, 300, 330, 337, 351, 355, 360, 398, 408, 417, 433, 435, 446], "ζ = 1/2": [54, 60, 62, 62, 63, 72, 76, 84, 87, 97, 104, 118, 119, 130, 143, 156, 158, 160, 164, 185, 196, 206, 215, 225, 230, 246, 254, 264, 267, 272, 273, 286, 294, 302, 331, 335, 356, 363, 368, 388, 401, 422, 429, 436, 450]}, "(0, 0, ζ)": {"ζ = 0": [0, 0, 0, 68, 70, 71, 71, 76, 76, 97, 107, 107, 115, 115, 144, 150, 164, 164, 184, 184, 200, 215, 221, 221, 223, 256, 256, 262, 262, 266, 266, 274, 276, 276, 345, 345, 349, 349, 387, 387, 397, 413, 439, 449, 460], "ζ = 3/4*": [24, 24, 47, 62, 62, 66, 72, 79, 79, 104, 107, 107, 115, 115, 132, 161, 161, 164, 184, 191, 191, 197, 218, 218, 234, 252, 252, 258, 258, 264, 264, 279, 286, 286, 337, 337, 354, 354, 388, 388, 399, 415, 433, 451, 462], "ζ = 3/2": [42, 42, 49, 49, 63, 68, 70, 80, 80, 105, 105, 117, 117, 127, 129, 149, 159, 159, 174, 192, 200, 200, 214, 214, 237, 246, 246, 256, 256, 266, 266, 284, 294, 294, 331, 331, 356, 356, 389, 389, 402, 418, 428, 453, 463]}}, "density_of_states": {"bin_width_cm-1": 25, "percent_of_modes": [0, 2, 12, 8, 8, 4, 8, 5, 7, 3, 11, 7, 1, 5, 6, 3, 3, 6, 1]}, "mean_frequency_cm-1": 221, "mean_frequency_by_element_cm-1": {"Cs": 74, "Ni": 227, "F": 268}, "debye_temperature_of_the_mean_frequency_K": 423, "widest_gap_cm-1": 22, "branch_groups": [{"branches": 34, "range_cm-1": [0, 305], "kinetic_energy_percent": {"F": 53, "Cs": 26, "Ni": 20}}, {"branches": 11, "range_cm-1": [327, 463], "kinetic_energy_percent": {"F": 81, "Ni": 19}}], "zero_point_energy_meV_per_atom": 41.0, "vibrational_free_energy_meV_per_atom": {"50 K": 40, "100 K": 37, "200 K": 21, "298 K": -5, "600 K": -126, "1000 K": -344}, "vibrational_entropy_J_per_K_mol_atoms": {"50 K": 3.4, "100 K": 9.7, "200 K": 21.1, "298 K": 29.5, "600 K": 45.9, "1000 K": 58.4}, "isochoric_heat_capacity_J_per_K_mol_atoms": {"50 K": 6.0, "100 K": 12.7, "200 K": 19.7, "298 K": 22.3, "600 K": 24.2, "1000 K": 24.7}, "isochoric_specific_heat_at_298_K_J_per_g_K": 0.448, "mean_on_site_force_constant_N_per_m": {"Cs": 47, "Ni": 220, "F": 92}, "rms_displacement_along_one_axis_at_298_K_Å": {"Cs": 0.115, "Ni": 0.088, "F": 0.111}, "rms_displacement_along_one_axis_at_0_K_Å": {"Cs": 0.043, "Ni": 0.042, "F": 0.064}, "rms_displacement_by_axis_at_298_K_Å": {"Cs": {"c": 0.125, "perpendicular to c": 0.11}, "Ni": {"c": 0.079, "perpendicular to c": 0.091}, "F": {"c": 0.107, "perpendicular to c": 0.113}}}, "structure": {"cell": {"a": 6.149, "c": 22.292}, "sites": [["Cs", "3a", 0, 0, 0], ["Cs", "6c", 0, 0, 0.2147], ["Ni", "3b", 0, 0, 0.5], ["Ni", "6c", 0, 0, 0.3793], ["F", "9e", 0.5, 0, 0], ["F", "18h", 0.1421, 0.8579, 0.5595]], "relaxed_in": "r²SCAN+U (U = 2.4 eV on Ni)", "starting_structure": "a calculated one from the Materials Project"}, "ground_state": {"method": "r²SCAN+U", "program": "dft", "energy_above_hull_meV_per_atom": 0, "magnetic_order": "antiferromagnetic"}, "notes_on_the_results": {"notes": ["The zone's boundary is listed only where a wave doubles the cell. The softest mode there has 55% of its kinetic energy on Cs, 24% on F and 21% on Ni, and moves the atoms mostly perpendicular to c.", "The forces are those of its calculated antiferromagnetic order at 0 K."]}, "run_times": {"this_property": ["r²SCAN+U single point (30 atoms, 32 k-points, spin-polarised): 36 s on 4 vCPUs (AMD EPYC).", "r²SCAN+U single point, 52 runs (spin-polarised): from 31 s (30 atoms, 32 k-points) to 83 s (60 atoms, 16 k-points) on 16 vCPUs (AMD EPYC), summing to 49 min.", "PBEsol+U single point (30 atoms, 25 k-points, spin-polarised): 19 s on 4 vCPUs (AMD EPYC).", "PBEsol+U single point (30 atoms, 100 k-points, spin-polarised): 11 s on 16 vCPUs (AMD EPYC).", "PBEsol+U relaxation (30 atoms, 25 k-points, spin-polarised, 5 steps): 13 s on 16 vCPUs (AMD EPYC).", "PBEsol+U single point with band energies, 2 runs (30 atoms, 100 k-points, spin-polarised): 31 s (bands at 43 k-points) and 60 s (bands at 34 k-points) on 16 vCPUs (AMD EPYC).", "PBEsol+U DFPT permittivity and Born charges with their ground state (30 atoms, 25 k-points, further k-points of its own for the field's response, spin-polarised): 47 s on 16 vCPUs (AMD EPYC).", "phonopy, phonon spectrum and thermal properties from given force constants (15 atoms): 7 s on 4 vCPUs (AMD EPYC).", "phonopy, phonon density of states from given force constants (15 atoms): 4 s on 4 vCPUs (AMD EPYC).", "phonopy, phonon dispersion from given force constants (15 atoms): 2 s on 4 vCPUs (AMD EPYC).", "Together these used 14 vCPU-hours."]}}